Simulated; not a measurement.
{"title": "Selective deposition: binding and first reactions of HfCl₄ [hafnium tetrachloride] on α-cristobalite SiO₂(101) with 4.9 Si–H per nm²", "notation": "A star marks what is bound to the surface.", "series": [{"series": "Selective deposition: HfCl₄ [hafnium tetrachloride] on each surface", "what_changes": "the surface"}, {"series": "Selective deposition: each precursor on α-cristobalite SiO₂(101) with 4.9 Si–H per nm²", "what_changes": "the precursor"}], "method": {"slab": "The slab was cut from the bulk crystal, with two sheets of tetrahedra. Its lowest layers are held at the bulk's places, and their cut bonds are capped with H. Its top was annealed with the learned potential PET-MAD-S 1.6, and r²SCAN+rVV10 then chose among several forms. For this record DFT relaxed all but the 40 held atoms of the slab's 104 (Si₃₂H₁₆O₅₆), in a periodic cell of 12.86 by 12.86 Å at 99° (1.63 nm²) that is 27.5 Å high.", "dft": "Plane-wave PAW DFT, with a cutoff of 540 eV (around which the plane waves fade out), the Γ point alone, Gaussian smearing of 0.01 eV and a dipole correction. Each gas is one molecule in a box, at the same cutoff. Structures were converged on r²SCAN+rVV10's own forces, to 0.03 eV/Å unless a doubt says otherwise, by our optimiser, in which a learned potential only chooses the next point. Each energy is then a single point with a search for lower electronic states, magnetic ones included. The values in HSE06-D3(BJ), optB88-vdW, rev-vdW-DF2 and ωB97M-V are such single points on r²SCAN+rVV10's structures, and not those methods' own minima or saddles.", "search_for_poses": "Poses of the whole molecule were proposed by the learned potential PET-MAD-S 1.6.0 and another learned potential, from 208 starts and by brief heating. DFT relaxed 6 of the lowest. The bound state is the lowest that stayed whole, of those and of the reactions' own starts, and a lower one may exist.", "search_for_reactions": "The sorts of reaction were chosen by rule, from the molecule's groups and the face's sites. Each was searched with the potential PET-MAD (PET-MAD-S 1.6, learned from r²SCAN without spin), with D3(BJ) added, from many docked starts at a few sites of each kind and from the lowest poses, by climbing from half-made bonds and by driving them. A second search with a learned potential proposed further paths. DFT followed the likeliest paths of the likeliest sorts, going by their tops and by how firmly their products are held. A product is its own path's, and a lower one may lie at another site. A saddle has a negative curvature in DFT, and was followed down on both sides. No barrier was searched for between the gas, the bound state and a path's own start. A lower path, or another reaction altogether, may exist.", "warnings": "The optimiser's points go through the program's interface for dynamics, which can warn of a trajectory's energy whenever the search jumps to an unrelated structure. A real change of electronic state at a given structure shows against its single point, and is then listed as a doubt.", "states": "All of these are r²SCAN+rVV10's, unless a key names another method. An atom's number is its place in the cell, and a bonded neighbour is any atom within about 1.3 times the sum of the covalent radii, which at a saddle can be a mere contact. Energies count from the surface before the step, with any arriving gas far away. An imaginary wavenumber is from DFT's curvature along a direction that the optimiser's model gave, so its size is a lower limit. A slab's gap and edges are those of the whole thin slab at its k-points, surface states and underside included, so they aren't the material's own. Where a molecule has no bound empty level, its LUMO is a state of its box. The dipole is the whole cell's, and is positive where its positive end is on top. Lists of vibrations hold the other atoms still, and so can give a smaller imaginary one. Positions are those of the molecule and the atoms that hold it, with the vacuum along +z."}, "known_errors": ["This method's transition states missed our check against measurements: r²SCAN+rVV10 put 18 of 19, mostly of small molecules on silicon and metals, lower against the gas than experiments do, and was off by 0.38 eV on average (76% of their mean size, or 3.7 decades in a rate at 250 °C), and rev-vdW-DF2 by 0.30 eV (59%). A second check judged r²SCAN+rVV10's mean errors by pass marks that we fixed beforehand. Its measurements are mostly of small molecules, and its desorptions mostly of weakly bound ones, near 200 K. The 55 free-energy barriers to desorption from metals were 22% off, mostly too high, which passes, but is no better than guessing one value for all (rev-vdW-DF2 was 30% off, mostly too low, and misses). Without Au and Ag r²SCAN+rVV10's error is 32%, which would miss. The 31 on bare oxides and graphite were 18% off, which passes (rev-vdW-DF2 was 29% off, and misses). The 20 prefactors of desorption were 1.5 decades off, mostly too high, which only just passes, but is no better than guessing one value for all. The 16 free-energy barriers to a first reaction on metals were 26% off, mostly too low, which misses (rev-vdW-DF2 was 26% off, mostly too low, and misses). The 14 free-energy barriers to a layer's decomposition on metals were 51% off, mostly too high, which misses, and is no better than guessing one value for all (rev-vdW-DF2 was 50% off, and misses). The worst was four times too high, in a perfect layer that left its fragments no free site, and 3 more layers gave no value. The 10 chances that a precursor reacts at a collision were 4.2 decades off, too high in 8, which misses, and is no better than guessing one value for all (rev-vdW-DF2 was 4.0 decades off, too high in 8, and misses). About half of those references are our estimates from the dose that saturates a face, whereas the calculation is for its best site. The 12 chances that H₂ or CH₄ reacts at a collision with a metal were 1.6 decades off, too high in 12, which passes (rev-vdW-DF2 was 1.0 decades off, too high in 10, and passes). The 43 full layers' densities were 27% off, which misses. On metals the outcome was right for 42 of 43 molecules that react on heating, and 18 of 27 that leave whole, which misses. Another 5 of its slowest cases hadn't ended. No rate was checked for a precursor of Mo, Ru or Hf, on a native oxide, or for any precursor on a layer.", "In r²SCAN+rVV10, 39 bound states moved by 0.02 eV on average (1% of the binding), and by 0.2 eV at most. The tops of 34 fastest reactions moved by 0.11 eV (11% of the barrier): four were lower by 0.1 to 0.5 eV, and three were higher, the worst by 0.8 and 1.2 eV. Once a slower reaction's top fell by 0.5 eV, which made it the fastest. Both searches share their potentials and their rules for sites, so they can miss the same path.", "Outside the rates, energies are electronic ones, extrapolated to no smearing, with no zero-point, thermal or entropy terms and no spin–orbit coupling. They hold for this slab and coverage, and the slab's size wasn't varied for this case.", "The face is one ideal slab, without steps, defects or impurities other than any that its description names, and it carries one such molecule in each cell.", "These are calculated steps on ideal slabs, and no forecast of whether or where a film grows, even where the methods agree. A rule that we built on such steps called 22 of 50 published cases of selective deposition rightly (44%), where always saying “no selectivity” gets 25."], "binding": {"value": {"quantity": "adsorption energy, which is negative where it binds. With its sign turned it's the barrier to desorption, if none lies in the way of adsorption", "eV": {"r²SCAN+rVV10": -0.38, "HSE06-D3(BJ)": -0.55, "optB88-vdW": -0.51, "rev-vdW-DF2": -0.33, "ωB97M-V": -0.45}, "agreement": "The slab's 5 methods with dispersion agree on the sign, and span 0.22 eV, or 58% of r²SCAN+rVV10's value."}, "relaxed_poses_above_the_lowest_in_r²SCAN+rVV10_eV": "0.00, 0.00, 0.00, 0.01, 0.05, 0.05. These are the relaxations' own energies, before any search for a lower magnetic state.", "held_by": "no bond or hydrogen bond, going by distances", "shortest_distances_Å": {"its Cl to the face's Si": 3.61}, "states": {"the surface alone": {"bonded_neighbours_Å": {"Si82": "H102 1.47, O86 1.62, O80 1.62, O58 1.62", "O86": "Si62 1.61, Si82 1.62"}, "bader_charges_e": {"Si82": 3.24, "O86": -1.68}, "gap_eV": {"r²SCAN+rVV10": 7.39, "HSE06-D3(BJ)": 8.55}, "band_edges_from_the_vacuum_eV": {"r²SCAN+rVV10": {"highest_filled": -8.14, "lowest_empty": -0.74}, "HSE06-D3(BJ)": {"highest_filled": -8.93, "lowest_empty": -0.38}}, "dipole_e_Å": 0.07}, "the free molecule": {"bonded_neighbours_Å": {"Hf105": "Cl109 2.30, Cl106 2.30, Cl108 2.30, Cl107 2.30", "Cl109": "Hf105 2.30"}, "bader_charges_e": {"Hf105": 2.39, "Cl109": -0.6}, "homo_lumo_gap_eV": {"r²SCAN+rVV10": 5.88, "HSE06-D3(BJ)": 6.82}}, "the bound molecule": {"bonded_neighbours_Å": {"Si82": "H102 1.47, O80 1.62, O86 1.62, O58 1.62", "O86": "Si62 1.62, Si82 1.62", "Hf105": "Cl106 2.30, Cl107 2.30, Cl108 2.31, Cl109 2.31", "Cl109": "Hf105 2.31"}, "bader_charges_e": {"Si82": 3.24, "O86": -1.69, "Hf105": 2.4, "Cl109": -0.6, "sum over the atoms from the gas": 0.01}, "gap_eV": {"r²SCAN+rVV10": 5.35, "HSE06-D3(BJ)": 6.49}, "dipole_e_Å": 0.02}}, "vibrations": {"method": "r²SCAN+rVV10, harmonic, with imaginary wavenumbers written as negative", "moving_atoms": "Cl4Hf", "zero_point_energy_less_the_reactants_eV": 0.01, "wavenumbers_per_cm": [396, 392, 390, 379, 114, 111, 106, 106, 100, 57, 35, 28, 23, 11, 8]}, "positions_Å": "O58 3.67 1.54 11.72; Si62 5.78 4.46 11.82; O80 2.18 3.58 12.40; Si82 3.49 2.73 12.82; O86 4.80 3.69 12.84; H102 3.31 2.17 14.16; Hf105 5.44 4.65 16.27; Cl106 5.29 4.70 18.57; Cl107 6.99 6.22 15.64; Cl108 6.18 2.55 15.67; Cl109 3.36 5.22 15.43"}, "reactions": [{"sort": "a swap of its Cl for the hydrogen of the face's Si–H", "equation": "Si–H* + HfCl₄ → Si–Cl* + HfHCl₃", "reacting_bonds": {"where_the_path's_search_began": "at a SiH bonded to three O", "bonds_to_form": ["Si81–Cl107", "Hf105–H101"], "bonds_to_break": ["Si81–H101"], "bonds_free_to_break_or_stay": ["Hf105–Cl107"]}, "outcome": "Two saddles were found on the path.", "values": [{"quantity": "barrier, from the bound molecule to the highest saddle", "eV": {"r²SCAN+rVV10": 1.05, "HSE06-D3(BJ)": 1.07, "optB88-vdW": 1.16, "rev-vdW-DF2": 1.14, "ωB97M-V": 1.05}, "agreement": "The slab's 5 methods with dispersion span 0.11 eV, or 10% of r²SCAN+rVV10's value."}, {"quantity": "energy of the highest saddle, from the reactants apart", "eV": {"r²SCAN+rVV10": 0.66, "HSE06-D3(BJ)": 0.52, "optB88-vdW": 0.65, "rev-vdW-DF2": 0.81, "ωB97M-V": 0.61}, "agreement": "The slab's 5 methods with dispersion agree on the sign, and span 0.29 eV, or 44% of r²SCAN+rVV10's value."}, {"quantity": "reaction energy with all the products on the surface, from the reactants apart", "eV": {"r²SCAN+rVV10": 0.54, "HSE06-D3(BJ)": 0.4, "optB88-vdW": 0.52, "rev-vdW-DF2": 0.71, "ωB97M-V": 0.37}, "agreement": "The slab's 5 methods with dispersion agree on the sign, and span 0.34 eV, or 63% of r²SCAN+rVV10's value."}, {"quantity": "reaction energy with the by-product in the gas, from the reactants apart", "eV": {"r²SCAN+rVV10": 1.07, "HSE06-D3(BJ)": 1.0, "optB88-vdW": 1.07, "rev-vdW-DF2": 1.07, "ωB97M-V": 0.96}, "agreement": "The slab's 5 methods with dispersion agree on the sign, and span 0.11 eV, or 10% of r²SCAN+rVV10's value."}, {"quantity": "desorption energy of the by-product, which includes the surface's relaxation afterwards, with no barrier searched for", "eV": {"r²SCAN+rVV10": 0.53, "HSE06-D3(BJ)": 0.6, "optB88-vdW": 0.55, "rev-vdW-DF2": 0.36, "ωB97M-V": 0.59}, "agreement": "The slab's 5 methods with dispersion agree on the sign, and span 0.24 eV, or 45% of r²SCAN+rVV10's value."}], "states": [{"state": "the path's start", "is": "a minimum", "energy_eV": -0.35, "lengths_Å": {"Si81–Cl107": 3.71, "Hf105–H101": 2.9, "Si81–H101": 1.48, "Hf105–Cl107": 2.35}, "bonded_neighbours_Å": {"Si81": "H101 1.48, O78 1.60, O57 1.61, O85 1.66", "H101": "Si81 1.48", "Hf105": "Cl109 2.30, Cl106 2.30, Cl107 2.35, Cl108 2.36, O85 2.54", "Cl107": "Hf105 2.35"}, "bader_charges_e": {"Si81": 3.24, "H101": -0.71, "Hf105": 2.43, "Cl107": -0.64, "sum over the atoms from the gas": -0.02}, "gap_eV": {"r²SCAN+rVV10": 5.04, "HSE06-D3(BJ)": 6.0}, "dipole_e_Å": -0.47, "other_bonds_since_the_reactants": "O85–Hf105 formed"}, {"state": "saddle 1", "is": "a saddle", "energy_eV": 0.64, "lengths_Å": {"Si81–Cl107": 2.37, "Hf105–H101": 1.98, "Si81–H101": 1.61, "Hf105–Cl107": 2.56}, "angles_deg": {"H101–Si81–Cl107": 74, "Hf105–Cl107–Si81": 71, "Si81–H101–Hf105": 106, "Cl107–Hf105–H101": 65}, "imaginary_wavenumber_per_cm": 45, "bonded_neighbours_Å": {"Si81": "H101 1.61, O78 1.61, O57 1.63, O85 1.66, Cl107 2.37, Hf105 2.87", "H101": "Si81 1.61, Hf105 1.98", "Hf105": "H101 1.98, Cl106 2.31, Cl108 2.33, Cl109 2.33, Cl107 2.56, O85 2.47, Si81 2.87", "Cl107": "Si81 2.37, Hf105 2.56"}, "bader_charges_e": {"Si81": 3.23, "H101": -0.67, "Hf105": 2.42, "Cl107": -0.69}, "gap_eV": {"r²SCAN+rVV10": 5.05, "HSE06-D3(BJ)": 6.01}, "dipole_e_Å": -0.32, "other_bonds_since_the_reactants": "O85–Hf105 formed"}, {"state": "intermediate 1", "is": "a minimum", "energy_eV": 0.63, "lengths_Å": {"Si81–Cl107": 2.2, "Hf105–H101": 1.93, "Si81–H101": 1.7, "Hf105–Cl107": 2.68}, "other_bonds_since_the_reactants": "Si81–Hf105 and O85–Hf105 formed"}, {"state": "saddle 2", "is": "a saddle", "energy_eV": 0.66, "lengths_Å": {"Si81–Cl107": 2.11, "Hf105–H101": 1.87, "Si81–H101": 2.07, "Hf105–Cl107": 2.78}, "angles_deg": {"H101–Si81–Cl107": 76, "Hf105–Cl107–Si81": 75, "Si81–H101–Hf105": 101, "Cl107–Hf105–H101": 63}, "imaginary_wavenumber_per_cm": 87, "bonded_neighbours_Å": {"Si81": "O78 1.60, O57 1.62, O85 1.65, Cl107 2.11", "H101": "Hf105 1.87", "Hf105": "H101 1.87, Cl106 2.31, Cl108 2.31, Cl109 2.36, Cl107 2.78, O85 2.47", "Cl107": "Si81 2.11, Hf105 2.78"}, "bader_charges_e": {"Si81": 3.26, "H101": -0.54, "Hf105": 2.39, "Cl107": -0.76}, "gap_eV": {"r²SCAN+rVV10": 4.75, "HSE06-D3(BJ)": 5.68}, "dipole_e_Å": -0.42, "other_bonds_since_the_reactants": "O85–Hf105 formed"}, {"state": "the path's end", "is": "a minimum", "energy_eV": 0.54, "lengths_Å": {"Si81–Cl107": 2.07, "Hf105–H101": 1.84, "Si81–H101": 2.89, "Hf105–Cl107": 2.87}, "bonded_neighbours_Å": {"Si81": "O78 1.59, O57 1.60, O85 1.63, Cl107 2.07", "H101": "Hf105 1.84", "Hf105": "H101 1.84, Cl106 2.30, Cl108 2.31, Cl109 2.38, Cl107 2.87, O85 2.64", "Cl107": "Si81 2.07, Hf105 2.87"}, "bader_charges_e": {"Si81": 3.3, "H101": -0.53, "Hf105": 2.36, "Cl107": -0.77}, "gap_eV": {"r²SCAN+rVV10": 4.59, "HSE06-D3(BJ)": 5.53}, "dipole_e_Å": -0.53, "other_bonds_since_the_reactants": "O85–Hf105 formed"}, {"state": "the surface after the step", "is": "a minimum", "lengths_Å": {"Si81–Cl107": 2.03}, "bonded_neighbours_Å": {"Si81": "O85 1.61, O78 1.61, O57 1.61, Cl107 2.03", "Cl107": "Si81 2.03"}, "bader_charges_e": {"Si81": 3.3, "Cl107": -0.79}, "gap_eV": {"r²SCAN+rVV10": 7.33, "HSE06-D3(BJ)": 8.43}, "band_edges_from_the_vacuum_eV": {"r²SCAN+rVV10": {"highest_filled": -8.24, "lowest_empty": -0.91}, "HSE06-D3(BJ)": {"highest_filled": -9.0, "lowest_empty": -0.57}}, "dipole_e_Å": -0.05}, {"state": "the leaving gas", "is": "a molecule of HfHCl₃", "lengths_Å": {"Hf105–H101": 1.81}, "bonded_neighbours_Å": {"H101": "Hf105 1.81", "Hf105": "H101 1.81, Cl109 2.30, Cl108 2.30, Cl106 2.30"}, "bader_charges_e": {"H101": -0.5, "Hf105": 2.32}, "homo_lumo_gap_eV": {"r²SCAN+rVV10": 5.35, "HSE06-D3(BJ)": 6.31}}], "vibrations_at_its_top": {"method": "r²SCAN+rVV10, harmonic, with imaginary wavenumbers written as negative", "moving_atoms": "HCl4HfOSi", "zero_point_energy_less_the_reactants_eV": -0.02, "wavenumbers_per_cm": [1652, 1023, 908, 853, 690, 553, 504, 414, 382, 378, 350, 299, 237, 164, 132, 122, 112, 103, 82, 73, 41, 35, 28, -53]}, "positions_Å": {"saddle 2": "O57 5.42 11.23 11.63; O78 3.85 13.10 12.41; Si81 5.18 12.31 12.81; O85 6.58 13.19 12.90; H101 4.94 13.56 14.45; Hf105 6.53 13.23 15.37; Cl106 5.65 12.84 17.46; Cl107 5.14 11.00 14.46; Cl108 7.34 15.39 15.55; Cl109 8.46 11.90 15.14", "the surface after the step": "O57 5.36 11.08 11.71; O78 3.89 13.13 12.38; Si81 5.19 12.27 12.79; O85 6.49 13.21 12.84; Cl107 4.90 11.48 14.63"}}, {"sort": "scission of its Hf–Cl bond", "equation": "HfCl₄ → HfCl₃* + Cl*, opening one of the face's Si–O bonds", "reacting_bonds": {"where_the_path's_search_began": "with the molecule's Hf brought to an O atom bonded to two Si, and its Cl to a SiH bonded to three O, across the bond between those", "bonds_to_form": ["Hf105–O86", "Cl109–Si82"], "bonds_to_break": ["Hf105–Cl109", "O86–Si82"]}, "outcome": "One saddle was found on the path.", "values": [{"quantity": "barrier, from the bound molecule to the highest saddle", "eV": {"r²SCAN+rVV10": 1.42, "HSE06-D3(BJ)": 1.42, "optB88-vdW": 1.53, "rev-vdW-DF2": 1.51, "ωB97M-V": 1.44}, "agreement": "The slab's 5 methods with dispersion span 0.11 eV, or 8% of r²SCAN+rVV10's value."}, {"quantity": "energy of the highest saddle, from the reactants apart", "eV": {"r²SCAN+rVV10": 1.04, "HSE06-D3(BJ)": 0.87, "optB88-vdW": 1.02, "rev-vdW-DF2": 1.17, "ωB97M-V": 1.0}, "agreement": "The slab's 5 methods with dispersion agree on the sign, and span 0.30 eV, or 29% of r²SCAN+rVV10's value."}, {"quantity": "reaction energy with all the products on the surface, from the reactants apart", "eV": {"r²SCAN+rVV10": 0.64, "HSE06-D3(BJ)": 0.44, "optB88-vdW": 0.56, "rev-vdW-DF2": 0.75, "ωB97M-V": 0.57}, "agreement": "The slab's 5 methods with dispersion agree on the sign, and span 0.31 eV, or 48% of r²SCAN+rVV10's value."}], "notes": ["Where two minima follow each other on the path, the saddle between them wasn't located. They can differ in conformation or in bonding."], "states": [{"state": "the saddle", "is": "a saddle", "energy_eV": 1.04, "lengths_Å": {"Hf105–O86": 2.07, "Cl109–Si82": 2.13, "Hf105–Cl109": 4.19, "O86–Si82": 1.93}, "angles_deg": {"Cl109–Hf105–O86": 68, "Si82–O86–Hf105": 98, "Hf105–Cl109–Si82": 44, "O86–Si82–Cl109": 149}, "imaginary_wavenumber_per_cm": 14, "bonded_neighbours_Å": {"Si82": "H102 1.55, O58 1.61, O80 1.63, O86 1.93, Cl109 2.13", "O86": "Si62 1.66, Si82 1.93, Hf105 2.07", "Hf105": "H102 2.00, O86 2.07, Cl108 2.30, Cl107 2.31, Cl106 2.33", "Cl109": "Si82 2.13"}, "bader_charges_e": {"Si82": 3.21, "O86": -1.57, "Hf105": 2.44, "Cl109": -0.77, "sum over the atoms from the gas": -0.12}, "gap_eV": {"r²SCAN+rVV10": 4.29, "HSE06-D3(BJ)": 5.23}, "dipole_e_Å": -0.18, "other_bonds_since_the_reactants": "H102–Hf105 formed"}, {"state": "the path's end", "is": "a minimum", "energy_eV": 0.64, "lengths_Å": {"Hf105–O86": 1.91, "Cl109–Si82": 2.03, "Hf105–Cl109": 4.43, "O86–Si82": 3.23}, "bonded_neighbours_Å": {"Si82": "H102 1.46, O58 1.61, O80 1.61, Cl109 2.03", "O86": "Si62 1.61, Hf105 1.91", "Hf105": "O86 1.91, H102 2.20, Cl106 2.32, Cl108 2.33, Cl107 2.33", "Cl109": "Si82 2.03"}, "bader_charges_e": {"Si82": 3.18, "O86": -1.47, "Hf105": 2.47, "Cl109": -0.78, "sum over the atoms from the gas": -0.17}, "gap_eV": {"r²SCAN+rVV10": 5.68, "HSE06-D3(BJ)": 6.69}, "dipole_e_Å": -0.23, "other_bonds_since_the_reactants": "H102–Hf105 formed"}]}], "other_sorts_that_were_searched": [{"sort": "exchange of its Cl with the face's Si–H", "equation": "Si–H* + HfCl₄ → Si–HfCl₃* + HCl", "outcome": "The potential ranked it behind those above, so DFT didn't follow it."}], "rates": {"about": "Rates are by transition-state theory, from each named method's energies on r²SCAN+rVV10's structures, with a value for each temperature. The spread is the range of the methods' logarithms. rev-vdW-DF2 and optB88-vdW are close kin, so their agreement shows little. Gases are ideal, with their translation, rigid rotation, symmetry number and spin. Calculated vibrations are r²SCAN+rVV10's harmonic ones, of the whole molecule and of the surface's light atoms that it engages. A small imaginary one counts as real, and any under 50 cm⁻¹ is raised to that. Estimated vibrations come from a rule of ours, which turns a gas's rigid motions into soft vibrations and is fitted to calculated ones, so their prefactors are only typical ones. On 919 calculated states, most of them outside that fit, it misses the free energy's thermal part by 12% on average (about 13-fold in a rate at 280 °C), and by far more with bulky ligands, so it's shifted to match a like calculated state where there is one. Every site is taken to cover 0.2 nm², to match the calculated one, to ignore its neighbours and to trap each molecule that strikes it while it's empty. Desorption follows from that by detailed balance. “At once” marks a constant over kT/h, about 10¹³ s⁻¹, where this theory fails and no spread is given. A reaction's rate is how fast an unreacted site is converted for good, if that were its only reaction. A product can fall back until its by-product leaves, or until a further step uses it up, which is assumed to take a second. Only the time that a site spends unreacted is counted, so a rate can exceed that step's. The rate includes the wait for a molecule, so it can't exceed the collisions, and methods that all reach that limit may still differ on the barrier. Tunnelling, other conformers and a weakly bound molecule's free gliding are left out, so the spread isn't the whole error. These are single steps on an ideal face, and not rates of growth.", "celsius": [150, 250, 350, 450], "gas_pressure_Pa": 10, "log10_collisions_with_a_site_per_second": [4.2, 4.1, 4.1, 4.0], "the_whole_molecule": {"vibrations": "calculated", "entropy_of_adsorption_J_per_mol_K_at_250_C_and_1_bar": -158, "desorption": {"log10_rate_constant_per_second": {"r²SCAN+rVV10": [12.9, "at once", "at once", "at once"], "rev-vdW-DF2": ["at once", "at once", "at once", "at once"], "optB88-vdW": [11.4, 12.3, 12.9, "at once"], "HSE06-D3(BJ)": [10.9, 11.9, 12.6, 13.1], "ωB97M-V": [12.2, 13.0, "at once", "at once"]}}, "log10_share_of_sites_taken_if_it_did_not_react": {"r²SCAN+rVV10": [-8.8, -9.5, -9.9, -10.2], "rev-vdW-DF2": [-9.4, -9.9, -10.3, -10.5], "optB88-vdW": [-7.3, -8.2, -8.9, -9.3], "HSE06-D3(BJ)": [-6.8, -7.8, -8.5, -9.0], "ωB97M-V": [-8.0, -8.8, -9.4, -9.8], "spread": [2.6, 2.1, 1.8, 1.5]}}, "reactions": [{"equation": "Si–H* + HfCl₄ → Si–Cl* + HfHCl₃", "vibrations": "calculated", "over_its_transition_state_from_the_bound_molecule": {"log10_prefactor_per_second_at_250_C": 11.7, "arrhenius_activation_energy_eV_at_250_C": {"r²SCAN+rVV10": 1.01, "rev-vdW-DF2": 1.1, "optB88-vdW": 1.12, "HSE06-D3(BJ)": 1.03, "ωB97M-V": 1.01}, "log10_rate_constant_per_second": {"r²SCAN+rVV10": [-0.3, 2.0, 3.5, 4.7], "rev-vdW-DF2": [-1.5, 1.1, 2.8, 4.0], "optB88-vdW": [-1.7, 0.9, 2.6, 3.9], "HSE06-D3(BJ)": [-0.6, 1.8, 3.4, 4.5], "ωB97M-V": [-0.4, 1.9, 3.5, 4.6], "spread": [1.4, 1.1, 0.9, 0.8]}}, "log10_reverse_rate_constant_per_second": {"r²SCAN+rVV10": [10.5, 10.8, 11.0, 11.2], "rev-vdW-DF2": [10.8, 11.0, 11.2, 11.3], "optB88-vdW": [10.4, 10.7, 11.0, 11.1], "HSE06-D3(BJ)": [10.6, 10.9, 11.1, 11.2], "ωB97M-V": [9.2, 9.8, 10.2, 10.4], "spread": [1.6, 1.2, 1.0, 0.9]}, "desorption_of_its_by_product": {"log10_rate_constant_per_second": {"r²SCAN+rVV10": [12.2, "at once", "at once", "at once"], "rev-vdW-DF2": ["at once", "at once", "at once", "at once"], "optB88-vdW": [12.1, "at once", "at once", "at once"], "HSE06-D3(BJ)": [11.5, 12.6, "at once", "at once"], "ωB97M-V": [11.5, 12.6, "at once", "at once"]}}, "log10_chance_that_a_colliding_molecule_reacts_before_it_leaves": {"r²SCAN+rVV10": [-13.2, -11.6, -10.4, -9.6], "rev-vdW-DF2": [-15.0, -13.0, -11.6, -10.6], "optB88-vdW": [-13.1, -11.5, -10.3, -9.5], "HSE06-D3(BJ)": [-11.5, -10.2, -9.2, -8.5], "ωB97M-V": [-12.5, -11.0, -9.9, -9.2], "spread": [3.5, 2.8, 2.4, 2.1]}, "log10_rate_per_site_per_second_if_it_were_the_only_reaction": {"r²SCAN+rVV10": [-9.1, -7.5, -6.3, -5.5], "rev-vdW-DF2": [-10.8, -8.9, -7.5, -6.5], "optB88-vdW": [-9.0, -7.4, -6.3, -5.4], "HSE06-D3(BJ)": [-7.4, -6.1, -5.2, -4.5], "ωB97M-V": [-8.4, -6.9, -5.9, -5.1], "spread": [3.4, 2.8, 2.3, 2.0]}}, {"equation": "HfCl₄ → HfCl₃* + Cl*, opening one of the face's Si–O bonds", "note": "By r²SCAN+rVV10 at 150 °C its product mostly falls back, so its rate rests on the assumed further step, and would be higher if that is quicker.", "vibrations": "calculated and estimated", "over_its_transition_state_from_the_bound_molecule": {"log10_prefactor_per_second_at_250_C": 11.7, "log10_rate_constant_per_second": {"r²SCAN+rVV10": [-5.4, -2.1, 0.1, 1.7], "rev-vdW-DF2": [-6.4, -3.0, -0.6, 1.1], "optB88-vdW": [-6.6, -3.1, -0.8, 1.0], "HSE06-D3(BJ)": [-5.4, -2.1, 0.1, 1.7], "ωB97M-V": [-5.7, -2.3, -0.1, 1.5], "spread": [1.2, 1.0, 0.9, 0.7]}}, "log10_rate_per_site_per_second_if_it_were_the_only_reaction": {"r²SCAN+rVV10": [-22.0, -20.4, -19.3, -18.5], "rev-vdW-DF2": [-23.3, -21.5, -20.2, -19.3], "optB88-vdW": [-21.0, -19.6, -18.7, -18.0], "HSE06-D3(BJ)": [-19.7, -18.5, -17.8, -17.2], "ωB97M-V": [-21.2, -19.8, -18.8, -18.1], "spread": [3.6, 3.0, 2.4, 2.1]}}]}, "run_times": ["placing of the adsorbate's starts, by geometry alone: 4 s on 4 vCPUs (AMD EPYC).", "relaxations with a learned potential, and not DFT, 2 runs (109 atoms): 2 to 23 s each on one shared H100.", "anneals by molecular dynamics, and relaxations with a learned potential, and not DFT, 3 runs (104 to 109 atoms): 22 to 60 s each on one shared H100.", "search for poses with the learned potential PET-MAD-S 1.6.0 and D3 (109 atoms): 710 s on 16 vCPUs (Intel Xeon).", "r²SCAN+rVV10 relaxation, with the learned potential PET-MAD choosing the steps, 11 runs (104 to 109 atoms): 31 to 194 s each on 16 vCPUs (AMD EPYC, Intel Xeon).", "r²SCAN+rVV10 single point, with a search for lower electronic states, 15 runs (104 to 109 atoms): 46 to 248 s each on 16 vCPUs (AMD EPYC, Intel Xeon).", "r²SCAN+rVV10 relaxation of a molecule in the DFT code, with the learned potential PET-MAD choosing the steps, 2 runs (5 atoms): 19 to 25 s each on 8 vCPUs (AMD EPYC).", "r²SCAN+rVV10 single point of a molecule in the DFT code, with a search for lower electronic states, 2 runs (5 atoms): 35 to 46 s each on 8 vCPUs (AMD EPYC).", "search for the step's paths with the learned potential PET-MAD and D3(BJ), 3 runs (109 atoms): 953 to 3,672 s each on 16 vCPUs (AMD EPYC, Intel Xeon).", "first guesses at the step's saddles with the learned potential PET-MAD and D3(BJ), 3 runs (109 atoms): 178 to 494 s each on 16 vCPUs (AMD EPYC, Intel Xeon).", "searches for saddles and their ends with a learned potential, and not DFT, 9 runs (109 atoms): 15 to 141 s each on one shared H100.", "turning groups about their bonds, with no energies, 3 runs: 2 to 3 s each on 4 vCPUs (Intel Xeon).", "checks of the proposed structures with the learned potential PET-MAD and D3(BJ), 3 runs (109 atoms): 92 to 150 s each on 8 vCPUs (Intel Xeon).", "r²SCAN+rVV10 search for saddles and their ends in the DFT code, with the learned potential PET-MAD choosing the steps, 2 runs (109 atoms): 717 to 2,825 s each on 32 vCPUs (AMD EPYC, Intel Xeon).", "rev-vdW-DF2 single point of a molecule in the DFT code, with a search for lower electronic states, 2 runs (5 atoms): 17 to 25 s each on 8 vCPUs (AMD EPYC).", "optB88-vdW single point of a molecule in the DFT code, with a search for lower electronic states, 2 runs (5 atoms): 19 to 25 s each on 8 vCPUs (AMD EPYC).", "HSE06-D3(BJ) single point of a molecule in the DFT code, with a search for lower electronic states, 2 runs (5 atoms): 22 to 31 s each on 8 vCPUs (AMD EPYC).", "ωB97M-V single point of a molecule in the DFT code, with a search for lower electronic states, 2 runs (5 atoms): 48 to 54 s each on 8 vCPUs (AMD EPYC).", "rev-vdW-DF2 single point, with a search for lower electronic states, 2 runs (104 to 109 atoms): 74 to 76 s each on 16 vCPUs (AMD EPYC, Intel Xeon).", "optB88-vdW single point, with a search for lower electronic states, 2 runs (104 to 109 atoms): 141 to 226 s each on 16 vCPUs (Intel Xeon).", "HSE06-D3(BJ) single point, with a search for lower electronic states, 2 runs (104 to 109 atoms): 314 to 476 s each on 16 vCPUs (Intel Xeon).", "ωB97M-V single point, with a search for lower electronic states, 2 runs (104 to 109 atoms): 764 to 903 s each on 16 vCPUs (AMD EPYC, Intel Xeon).", "rev-vdW-DF2 single points on 5 structures in the DFT code, with a search for lower electronic states (109 atoms): 732 s on 16 vCPUs (Intel Xeon).", "optB88-vdW single points on 5 structures in the DFT code, with a search for lower electronic states (109 atoms): 427 s on 16 vCPUs (AMD EPYC).", "HSE06-D3(BJ) single points on 5 structures in the DFT code, with a search for lower electronic states (109 atoms): 1,791 s on 16 vCPUs (Intel Xeon).", "ωB97M-V single points on 5 structures in the DFT code, with a search for lower electronic states (109 atoms): 4,809 s on 16 vCPUs (AMD EPYC).", "rev-vdW-DF2 single points on 3 structures in the DFT code, with a search for lower electronic states (109 atoms): 145 s on 16 vCPUs (AMD EPYC).", "optB88-vdW single points on 3 structures in the DFT code, with a search for lower electronic states (109 atoms): 173 s on 16 vCPUs (AMD EPYC).", "HSE06-D3(BJ) single points on 3 structures in the DFT code, with a search for lower electronic states (109 atoms): 577 s on 16 vCPUs (AMD EPYC).", "ωB97M-V single points on 3 structures in the DFT code, with a search for lower electronic states (109 atoms): 1,853 s on 16 vCPUs (AMD EPYC).", "r²SCAN+rVV10 force constants by finite differences in the DFT code, 6 runs (104 to 109 atoms): 220 to 1,450 s each on 16 vCPUs (Intel Xeon).", "r²SCAN+rVV10 force constants by finite differences in the DFT code, 2 runs (5 atoms): 122 to 127 s each on 8 vCPUs (AMD EPYC)."]}